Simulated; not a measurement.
{"formula": "Na4MgSi2Se6", "space_group": "C2", "property": "refractive index and optical absorption", "method": {"name": "r²SCAN by independent particles, moved to HSE06's gap, without excitons, local fields, phonons or spin–orbit coupling", "program": "dft", "known_error": "In our tests on 54 crystals with direct gaps over 1.2 eV, it missed the refractive index measured below the gap by 3% on average, while Abbe numbers were about a quarter too high, and absorption near the edge was often only half the measured."}, "notes": ["The onsets share the error of HSE06's gap. In our tests on 150 semiconductors to which it gave 1 to 4 eV, HSE06 missed the measured gap by 0.3 eV on average, and was up to about 1 eV too narrow in ionic ones.", "Coordinates of k are in the reciprocal axes of the conventional cell.", "The remaining notes are on the crystal's structure and ground state.", "The gap in r²SCAN is typically 20 to 30% too narrow, by our tests."], "structure": {"cell": {"a": 7.655, "b": 11.856, "c": 7.052, "beta": 106.79}, "sites": [["Na", "2a", 0, 0, 0], ["Na", "2a", 0, 0.3125, 0], ["Na", "2a", 0, 0.6369, 0], ["Na", "2b", 0, 0.4664, 0.5], ["Mg", "2b", 0, 0.8257, 0.5], ["Si", "4c", 0.1584, 0.1507, 0.5543], ["Se", "4c", 0.2298, 0.9856, 0.7305], ["Se", "4c", 0.2313, 0.8041, 0.2553], ["Se", "4c", 0.2355, 0.6598, 0.7153]], "relaxed_in": "r²SCAN", "starting_structure": "a calculated one from the Materials Project"}, "values": {"refractive_index_at_long_wavelengths": 2.23, "electronic_permittivity": 4.96, "refractive_index_at_589_nm": 2.34, "refractive_index_at_589_nm_by_polarisation": {"nearly perpendicular to the bc plane": 2.25, "at 8° from c": 2.35, "along b": 2.4}, "birefringence_at_long_wavelengths": 0.128, "birefringence_at_589_nm": 0.147, "abbe_number": 15, "onset_of_direct_absorption_at_1_per_μm_eV": 3.78, "onset_above_band_gap_eV": 0.02, "onset_of_direct_absorption_at_10_per_μm_eV": 4.1, "direct_absorption_at_589_nm_per_μm": 0, "efficiency_of_an_ideal_solar_cell_0.5_μm_thick_by_direct_absorption_percent": 0.3}, "ground_state": {"method": "r²SCAN", "program": "dft", "energy_above_hull_meV_per_atom": 0, "magnetic_order": "none"}, "notes_on_the_results": {"notes": ["Every transition is moved up by 0.42 eV, which makes the least direct gap 3.78 eV, as in HSE06. The band gap in HSE06 is 3.75 eV, and without phonons nothing is absorbed between the two.", "The transition across r²SCAN's least direct gap, at a point near k = (0.26, 0, 0.33), is weak: its Kane energy 2|p|²/m is 0.88 eV, as a mean over polarisations. The first transition at that point whose mean Kane energy is 1 eV or more lies 1.34 eV higher.", "Some polarisation reaches 1 per μm at 3.78 eV, and at 3.95 eV all of them do, a spread of 0.17 eV. The first polarisation lies nearly perpendicular to the bc plane and the last at 7° from c, 88° apart.", "Up to 11 eV, the mean ε₂, smoothed, has a peak of 8.4 at 7.1 eV."]}, "run_times": {"this_property": ["HSE06 single point with band energies (13 atoms, 3×3×3 k-mesh, bands at 9 k-points): 51 s on 16 vCPUs (AMD EPYC).", "r²SCAN single point with independent-particle optics, 2 runs (13 atoms, 4×4×4 k-mesh): 29 s (1 k-point for the optics, 26 empty bands) and 6.8 min (57 empty bands) on 4 vCPUs (AMD EPYC).", "Together these used 43 vCPU-minutes."]}}